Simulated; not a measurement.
{"formula": "Y5Co5In", "space_group": "Cmcm", "property": "relaxed structure and formation energy", "method": {"name": "r²SCAN", "program": "dft", "known_error": "On magnetic metals in our tests, it missed measured formation enthalpies by 0.08 eV per atom and volumes by 2% on average. Its competing phases and elements may have used any of our builds. Put on one zero, their energies agreed within 0.13 meV per atom in nine of ten, but about one magnetic run in fifty ended in another state."}, "notes": ["A learned potential took the relaxation's first steps, and DFT finished it. No distortion of lower symmetry was looked for, except any that an order of spins or orbitals brings, so the crystal may be unstable against one.", "The hull is built from a list of measured and predicted phases of these elements, in the same method. Most of those were relaxed by a learned potential and then loosely by DFT, which in a few left the potential's cell as it was.", "In our tests the cohesive energies of 22 transition metals missed by 0.4 eV per atom on average, and a compound carries its elements' errors in proportion.", "The states at the Fermi level are averaged over about 0.1 eV.", "A label such as Y1 counts that element's sites, in the structure's order.", "The formation energy is relative to hcp Y (ferromagnetic in r²SCAN, unlike the real metal; the moments lower that metal by about 40 meV per Y atom), ferromagnetic fcc Co (lower in r²SCAN than its usual form) and tetragonal In.", "Our list of phases has no other structure of this formula, so none was compared.", "r²SCAN puts the magnetic metals Cr, Fe and Co too low in energy beside many of their compounds, so one that has been made can seem unstable, most of all where that element is among its competing phases. In our tests, the formation energies of CoSb, Co₂P, Zr₂Co, HfCo₂, FeGe, FeSi and Cr₃Si lay about 0.1 to 0.2 eV per atom above measured ones, but those of Pt's alloys with Cr or Fe (CrPt₃, FePt, FePt₃ and Fe₃Pt) lay about as far below.", "r²SCAN can give a metal moments that are too large, or that the real one lacks, and can choose the wrong order."], "structure": {"cell": {"a": 4.25, "b": 10.182, "c": 20.891}, "sites": [["Y", "4c", 0, 0.3048, 0.25], ["Y", "8f", 0, 0.016, 0.1576], ["Y", "8f", 0, 0.2992, 0.0661], ["Co", "4c", 0, 0.6109, 0.25], ["Co", "8f", 0, 0.2864, 0.6566], ["Co", "8f", 0, 0.4055, 0.5671], ["In", "4a", 0, 0, 0]], "relaxed_in": "r²SCAN", "before_relaxation": {"source": "a guess, made by putting other elements into another crystal's structure, and relaxing or resizing it with learned potentials", "space_group": "Cmcm", "cell": {"a": 4.195, "b": 10.243, "c": 20.767}, "sites": [["Y", "4c", 0, 0.3006, 0.25], ["Y", "8f", 0, 0.0122, 0.1577], ["Y", "8f", 0, 0.2962, 0.0654], ["Co", "4c", 0, 0.6051, 0.25], ["Co", "8f", 0, 0.2914, 0.6564], ["Co", "8f", 0, 0.4052, 0.5661], ["In", "4a", 0, 0, 0]]}}, "values": {"formation_energy_eV_per_atom": -0.16, "energy_above_hull_meV_per_atom": 81, "cohesive_energy_eV_per_atom": 4.4, "band_gap_eV": 0.0, "states_at_fermi_level_per_eV_per_atom": 0.54, "unenhanced_sommerfeld_coefficient_mJ_per_K2_per_mol_of_atoms": 1.28, "density_g_per_cm3": 6.27, "volume_Å3_per_atom": 20.55, "magnetic_order": "antiferromagnetic", "kind_of_order_is_decided_in_this_method": true, "net_moment_μB_per_formula_unit": 0.0, "dimensions_of_bonding": 3, "is_polar": false, "nearest_neighbours_Å": {"Co–Co": 2.21, "Co–In": 2.72, "Y–Co": 2.9}, "neighbours": {"Y1": "7 Co (2 at 2.90, 4 at 3.03 and 1 at 3.12 Å) and 6 Y (2 at 3.52 and 4 at 3.59 Å)", "Y2": "7 Co at 2.93 to 3.08 Å, 1 In at 3.30 Å and 6 Y at 3.46 to 3.61 Å", "Y3": "6 Co (4 at 2.98, 1 at 2.99 and 1 at 3.01 Å), 3 In (2 at 3.26 and 1 at 3.35 Å) and 5 Y (1 at 3.46, 2 at 3.61 and 2 at 3.63 Å)", "Co1 and Co2": "2 Co at 2.21 to 2.23 Å (119 to 124° apart) and 7 Y at 2.90 to 3.12 Å", "Co3": "1 Co at 2.23 Å, 2 In at 2.72 Å and 6 Y at 2.95 to 3.01 Å", "In": "4 Co at 2.72 Å and 8 Y (4 at 3.26, 2 at 3.30 and 2 at 3.35 Å)"}, "lowest_mixture_of_other_formulas": [{"formula": "Y3Co8", "space_group": "Im-3m", "share_of_atoms": 0.467, "formation_energy_eV_per_atom": -0.14, "structure_is_by_analogy": true}, {"formula": "Y8CoIn3", "space_group": "P6_3mc", "share_of_atoms": 0.364, "formation_energy_eV_per_atom": -0.428, "structure_is_from": "the Materials Project"}, {"formula": "YCo", "space_group": "R-3m", "share_of_atoms": 0.17, "formation_energy_eV_per_atom": -0.116, "structure_is_from": "the Materials Project"}], "energy_above_that_mixture_meV_per_atom": 81}, "notes_on_the_results": {"notes": ["The relaxed crystal is itself among the listed phases, one built by analogy with a form of Y₅Co₅Ga."]}, "run_times": {"relaxation_and_ground_state": ["The learned potential PET-OMat, first guess at the structure, which DFT may not use (22 atoms): 12 s on 4 vCPUs (AMD EPYC).", "r²SCAN single point, 2 runs (22 atoms): 19 s (80 k-points, light settings) and 22 s (24 k-points, spin-polarised) on 4 vCPUs (AMD EPYC).", "r²SCAN single point, 68 runs (spin-polarised): from 13 s to 1.8 min (both of those: 22 atoms, 80 k-points, light settings) on 16 vCPUs, summing to 46 min.", "r²SCAN relaxation, 2 runs (spin-polarised): 60 s (44 atoms, 42 k-points, 5 steps) and 69 s (22 atoms, 120 k-points, 6 steps) on 16 vCPUs.", "r²SCAN single point, 10 runs (22 atoms, 80 k-points, spin-polarised, light settings): 2.0 to 17 min each on 16 vCPUs, summing to 80 min.", "r²SCAN single point with band energies (44 atoms, 96 k-points, bands at 74 k-points, spin-polarised): 2.0 min on 16 vCPUs (AMD EPYC).", "Together these used 35 vCPU-hours."]}}